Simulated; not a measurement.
{"formula": "Y5RuSi2", "space_group": "Pbam", "property": "Mössbauer parameters", "of": {"nucleus": "99Ru"}, "method": {"name": "r²SCAN", "program": "dft", "known_error": "In our tests its isomer shifts missed 11 measured ones by 0.06 mm/s on average, of a range of 1.9."}, "notes": ["The parameters are for atoms at rest. Velocities are for the γ ray of 89.4 keV. The coupling is eQVzz, for the excited level's tabulated quadrupole moment Q of +231 mb (Stone, IAEA, INDC(NDS)-0833, 2021).", "The hyperfine field rests on the calculated magnetic order, leaves out its orbital and dipolar parts, which can be as large, and isn't given as a value. In our tests on two oxides, with parallel spins, it was 0.9 and 2.9 times the measured one.", "The isomer shift is against Ru metal, from the density at the nucleus by a straight line that is fitted to the measured shifts of 11 sites. Four of those are complex ions, which we calculated in salts of our own choice. We haven't compared this nucleus's calculated couplings with measured ones.", "The gradients are those of the magnetic state, whose order, uneven filling of the orbitals or slight distortion can give a site a gradient or an asymmetry that the structure's symmetry forbids."], "caution": "The crystal's structure or ground state is in some doubt; see the notes after the results.", "structure": {"cell": {"a": 7.698, "b": 11.704, "c": 4.377}, "sites": [["Y", "2a", 0, 0, 0], ["Y", "4g", 0.1491, 0.2953, 0], ["Y", "4h", 0.1906, 0.576, 0.5], ["Ru", "2c", 0, 0.5, 0], ["Si", "4h", 0.0661, 0.8301, 0.5]], "relaxed_in": "r²SCAN", "starting_structure": "a guess, made by putting other elements into a known structure and scaling its cell"}, "values": {"sites": {"Ru": {"isomer_shift_mm_per_s": 0.33, "quadrupole_coupling_mm_per_s": -1.11, "Vzz_1e21_V_per_m2": -14.4, "asymmetry": 0.52, "Vzz_axis": "at 81° to its shortest bond (to Y)", "contact_hyperfine_field_T": null}}}, "ground_state": {"method": "r²SCAN", "program": "dft", "energy_above_hull_meV_per_atom": 32, "magnetic_order": "ferromagnetic", "kind_of_order_is_decided_in_this_method": false}, "notes_on_the_results": {"notes": ["At Ru the calculation gives a contact hyperfine field of +1.1 T, counted as positive along the crystal's net spin moment.", "By Löwdin's projections, Ru's d orbitals hold 7.63 electrons, and dxy + dx²−y² − (dxz + dyz)/2 − dz² is +0.04, with z along the axis of Vzz. These counts move charge from anions to cations, so they compare only between sites with like neighbours, and to about 0.03 electron. A positive imbalance makes Vzz more positive, but uneven p orbitals, which aren't counted, often outweigh it.", "The remaining notes are on the crystal's structure and ground state.", "The magnetic order is undecided, since no order with opposed spins was tried. DFT often gives a metal weak moments that the real one lacks, so this one's may not be real."]}, "run_times": {"this_property": ["r²SCAN single point with electric field gradients, 2 runs (16 atoms, spin-polarised): 29 s (240 k-points) and 2.8 min (480 k-points) on 16 vCPUs.", "r²SCAN single point (16 atoms, 240 k-points, spin-polarised): 89 s on 16 vCPUs (Intel Xeon).", "Together these used 77 vCPU-minutes."]}}